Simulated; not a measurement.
{"formula": "MgSn(BO3)2", "space_group": "R-3", "property": "point defect", "of": {"defect": "Si on B's site"}, "method": {"name": "DD-RSH-CAM supercell at one k-point, with the atoms held where r²SCAN left them after a search in PBEsol, and corrected for its size", "program": "VASP 6.6.1, with our DFT code for the band gap and the permittivities, and pydefect 0.10.1 for the correction", "known_error": "Seventeen donors' levels were 0.19 eV from measured ones on average, but the six deeper than 0.1 eV were 0.4 off and the worst 1.7."}, "notes": ["Charges from +1 to −1 were calculated, in a supercell of 110 atoms whose images lie 10.3 Å apart. There, at one mean-value k-point, away from Γ, VASP relaxed twelve defect structures with PBEsol, and then, with r²SCAN, the best at each charge that the defect held. A relaxation stops, often at its first step in the second functional, once it is predicted to gain under 4 meV more in the first or 8 meV in the second, and that gain is counted. One that runs out of steps may have up to 50 meV left. The size correction (after Kumagai and Oba) uses a static permittivity of 7.4 to 8.4 by axis.", "VASP then ran DD-RSH-CAM on three of the defect's structures and on the perfect cell, with the atoms held. Those are the states that were stable in r²SCAN or might become so, and the hybrid hasn't tested any other charge. The valence-band top is the perfect cell's highest level, moved by r²SCAN's step from its k-point to the true top, and the gap of 7.9 eV is DD-RSH-CAM's by our DFT code. These values leave out spin–orbit coupling, which hardly changes the ground state's gap. DD-RSH-CAM's share of exact exchange falls from 100% at short range to 32% at long range, which is the inverse of the crystal's electronic permittivity, and is half way between at 0.3 Å.", "Only the nearest neighbours are listed, so longer bonds may be left out.", "The remaining notes are on the crystal's structure and ground state.", "The gap in r²SCAN is typically 20 to 30% too narrow, by our tests."], "caution": "Some of these results are doubtful; see the notes after them.", "structure": {"cell": {"a": 4.715, "c": 14.937}, "sites": [["Mg", "3a", 0, 0, 0], ["Sn", "3b", 0, 0, 0.5], ["B", "6c", 0, 0, 0.248], ["O", "18f", 0.0024, 0.2932, 0.2485]], "relaxed_in": "r²SCAN", "starting_structure": "a calculated one from the Materials Project"}, "values": {"host_band_gap_eV": 7.85, "stable_charges": [1, 0, -1], "transition_levels": [{"charges": "+1/0", "above_valence_band_eV": 6.03, "below_conduction_band_eV": 1.82}, {"charges": "0/-1", "above_valence_band_eV": 6.76, "below_conduction_band_eV": 1.1}]}, "ground_state": {"method": "r²SCAN", "program": "our DFT code", "energy_above_hull_meV_per_atom": 0, "magnetic_order": "none"}, "notes_on_the_results": {"notes": ["As the Fermi level rises through the gap, the defect's charge goes from +1 to 0, then −1. (+1/0) lies 6.03 eV above the valence-band top and 1.82 eV below the conduction-band bottom. (0/−1) lies 6.76 eV above the valence-band top and 1.10 eV below the conduction-band bottom.", "Counting from the valence-band top, the study from r²SCAN's energies, in HSE06's gap of 5.8 eV, has (+1/0) at 4.46 eV; (0/−1) at 5.65 eV. That puts (+1/0) 1.38 eV and (0/−1) 0.19 eV below HSE06's conduction-band bottom.", "At a charge of +1, it has 3 O at 1.65 Å, where B had 3 O at 1.38 Å, and lies 0.8 Å off the site. At a charge of 0, with one unpaired electron and 50% of the atoms' spin on one Sn, it has 6 O at 1.69 to 1.99 Å, where B had 3 O at 1.38 Å, and lies 0.9 Å off the site. At a charge of −1, it has 4 O at 1.65 to 1.87 Å, where B had 3 O at 1.38 Å, and lies 0.8 Å off the site.", "In the study in r²SCAN, the last electron at a charge of −1 is bound hardly more deeply, if at all, than one that traps itself in the perfect crystal, which gains 0.64 eV with its self-interaction avoided. So it may belong or pass to the host, and that charge may not be stable. In our tests on nine oxides of Zn, Cd or main-group metals, DD-RSH-CAM's gap was always wider than the measured one, by 0.7 eV on average. So this gap may be too wide, and levels may lie nearer one edge or both than is given."]}, "run_times": {"this_property": ["Our DFT code, r²SCAN DFPT permittivity and Born charges with their ground state (10 atoms, 100 k-points, further k-points of its own for the field's response): 7 s on 16 vCPUs (AMD EPYC).", "Our DFT code, RPA@r²SCAN dielectric matrix at one q-point with its ground state (10 atoms, 9 k-points, 860 empty bands, 150 eV screening cutoff): 9 s on 4 vCPUs (AMD EPYC).", "Our DFT code, DD-RSH-CAM single point (10 atoms, 4×4×4 k-mesh): 15 s on 16 vCPUs (AMD EPYC).", "Our DFT code, DD-RSH-CAM's screened stand-in single point with band energies (10 atoms, 4×4×4 k-mesh, bands at 1 k-point): 15 s on 16 vCPUs (AMD EPYC).", "Our DFT code, r²SCAN single point (10 atoms, 100 k-points): 6 s on 4 vCPUs (AMD EPYC).", "Our DFT code, HSE06 single point with band energies (10 atoms, 4×4×4 k-mesh, bands at 1 k-point): 15 s on 16 vCPUs (AMD EPYC).", "Our DFT code, r²SCAN single point with band energies (10 atoms, 200 k-points, bands at 4 k-points): 8 s on 4 vCPUs (AMD EPYC).", "Our DFT code, r²SCAN DFPT Γ-point phonons, permittivity and Born charges with their ground state (10 atoms, 100 k-points, further k-points of its own for the field's response): 16 s on 16 vCPUs (AMD EPYC).", "pydefect, finite-size charge corrections, 12 runs: 2 to 4 s each on 4 vCPUs, summing to 30 s.", "Its runs, timed or not, include those on the perfect crystal, and the semilocal search for the defect's structures."]}}